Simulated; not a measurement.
{"subject": "Diffusion of one Au adatom on Ag(111) under 3% of biaxial tension", "series": ["Adatoms on Ag(111) under 3% of biaxial tension, in which the adatom changes", "Au adatoms on Ag(111), under strain, in which the biaxial strain changes"], "substrate": "The cell has Ag₆₄ and one adatom, in 11.88 × 11.88 Å at 60°, and is 22.6 Å high. It was cut from the fcc crystal (a = 4.077 Å in r²SCAN+rVV10), with close-packed rows along x, and its lowest 32 atoms are held. The clean slab was relaxed in each semilocal method, also from one random shake, which found nothing lower by over 0.02 eV. No other reconstruction was tried, whatever the real face does.", "method": {"r²SCAN+rVV10": "Plane-wave PAW in the DFT code, with a cutoff of 450 eV (the middle of a smooth one), 3 × 3 k-points centred on Γ, Gaussian smearing of 0.15 eV extrapolated to zero, and a dipole correction. Sites and saddles were run without spin, unless a test of each found a lower magnetic state. Each site and saddle is converged to 0.03 eV/Å on DFT's own forces, and each saddle's DFT curvature along its path is negative or nearly zero, unless a doubt says otherwise. Forces had an SCF tolerance of 1e-6 eV an atom, which is looser than the default. Each energy had the default, and the program's search for lower electronic states.", "PBEsol": "Converged in the same way at its own lattice constant (-0.6%), with a cutoff of 420 eV. Its points began at r²SCAN+rVV10's, and it had no search of its own for other sites or paths.", "RPBE": "Converged in the same way at its own lattice constant (+3.3%), with a cutoff of 420 eV. Its points began at r²SCAN+rVV10's, and it had no search of its own for other sites or paths.", "search": "The learned potential PET-MAD-S v1.6.0, corrected to this case's 9 r²SCAN+rVV10 points, proposed the structures. From 6 unlike places it found 2 sites and traced 1 path between sites, and 4 exchanges with one surface atom, of which DFT followed the lowest if it came within about 0.6 eV of the hops. Every energy here is DFT's, but which sites a saddle joins, and the stability of each point in other directions, rest on that corrected potential. An exchange that DFT didn't follow can still end far below the adatom's lowest site.", "left_out": "The energies have no zero-point or thermal part, and no spin–orbit coupling. The cell is neutral, and the surface has no defects but those named."}, "known_errors": ["No measurement on a strained, capped, alloyed or partly covered metal was compared. Against 87 measured barriers on flat faces, mostly of metals, r²SCAN+rVV10's median error is 26% (0.08 eV), more often too high than too low, which misses our mark of 20%. Between cases that share an adatom or a substrate and differ by over 0.1 eV, it has the right order in 169 of 186 pairs, with a mean error of 47% of the mean difference. The measurements have errors too, and those of different laboratories sometimes differ severalfold. On the 67 that all three have, the median errors are 25% in r²SCAN+rVV10, 26% in PBEsol and 19% in RPBE.", "Against 26 measured adsorption energies of metal atoms, nearly all on metals, r²SCAN+rVV10's median error is 26% (0.53 eV; always guessing the measured median gives 15%), and it binds too strongly in 21. That misses our mark of 10%.", "A harder search from other starts, begun on another potential, was made for 24 random cases of this sort. It changed none of 31 barriers by over 0.03 eV, and 2 more had a value in only one of the searches. Rearranged structures are only met by chance, and it met one over 0.1 eV below the usual search's lowest in 1 of those cases. In one its lowest site was 1.6 eV (20%) higher.", "In 15 random cases on flat metals, two more layers with a finer k-mesh and more vacuum changed barriers by a mean of 0.01 eV (2% of their mean size) and at most 0.03 eV, and adsorption energies by a mean of 0.04 eV (1% or less of their mean size) and at most 0.14 eV. In 1 case the larger cell gave no barrier. In one more the two cells' lowest sites were unlike structures, 2.8 eV apart.", "In 11 random cases on flat metals, a wider cell changed barriers by a mean of 0.01 eV (3% of their mean size) and at most 0.07 eV, and adsorption energies by a mean of 0.04 eV (1% of their mean size) and at most 0.11 eV. In one more the two cells' lowest sites were unlike structures, 1.1 eV apart."], "meanings": "An adsorption energy is from the clean slab and the free atom, and is negative where the atom binds. A barrier for hopping is the highest saddle on the lowest route that was found from the adatom's lowest site to a copy of it, less that site's energy. A structure counts as rearranged, and not as a site, if an atom of the slab has left its place, or if the adatom lies over 2 Å below where it would touch the slab from above (by covalent radii).", "energies_eV": {"barrier for hopping, in the easiest direction": {"r²SCAN+rVV10": 0.087, "PBEsol": 0.097, "RPBE": 0.086}, "adsorption energy": {"r²SCAN+rVV10": -3.195, "PBEsol": -3.031, "RPBE": -2.226}}, "agreement_between_methods": ["The barrier for hopping spans 0.011 eV among these 3 methods, or 12% of their mean size.", "The adsorption energy spans 0.969 eV among these 3 methods, or 34% of their mean size.", "They agree on the sign of each energy that more than one of them gives."], "rates_per_second": {"about": "At 25, 100, 250 and 400 °C, for crossing one copy of that saddle from the site that its barrier counts from, by transition-state theory with no tunnelling or recrossing. Every method takes r²SCAN+rVV10's prefactors, which treat the adatom alone, on a held slab, as a quantum harmonic oscillator. The prefactors haven't been checked against measurements, and an error of 0.1 eV in a barrier changes a rate 49-fold at 25 °C and 5.6-fold at 400 °C.", "hopping, in the easiest direction": {"prefactor": "1.3e12, 1.3e12, 1.3e12, 1.3e12 (from vibrations of 1.7, 1.7 and 3.0 THz at the site, and 2.3 and 3.1 THz across the saddle)", "note": "The barrier is under 3 kT from 100 °C in r²SCAN+rVV10 and RPBE, and from 250 °C in PBEsol. The motion is then no longer by separate hops, and the rate is only a scale.", "r²SCAN+rVV10": "4.3e10, 8.4e10, 1.8e11, 2.8e11", "PBEsol": "2.9e10, 6.2e10, 1.5e11, 2.4e11", "RPBE": "4.4e10, 8.7e10, 1.9e11, 2.9e11", "fastest_over_slowest": "1.5, 1.4, 1.3, 1.2"}}, "routes_in_r²SCAN+rVV10": {"barrier for hopping, in the easiest direction": "Routes of this height span the whole plane. On the corrected potential one of them has 2 moves, of 1.7 and 1.7 Å, and advances by (-1.5, -2.6) Å."}, "sites_and_saddles_in_r²SCAN+rVV10": {"lowest site": {"place": "an fcc hollow (above no atom of the second layer)", "nearest_neighbours_A": "3 Ag at 2.69", "height_over_the_clean_slab's_outermost_atom_A": 2.0, "most_displaced_atom_of_the_slab": "Ag, by 0.10 Å", "adatom's_Bader_charge_e": -0.34, "adatom's_Hirshfeld_moment_muB": 0.0, "change_in_the_work_function_eV": 0.11, "atoms_around_the_adatom_A": "Au 0.00 0.00 0.00; Ag -1.57 -0.91 -1.98; Ag 1.57 -0.91 -1.98; Ag 0.00 1.82 -1.98; Ag 0.00 -3.43 -1.99; Ag -2.97 1.72 -1.99; Ag 2.97 1.72 -1.99"}, "saddle of the hop": {"energy_over_the_lowest_site_eV": 0.087, "place": "a bridge", "nearest_neighbours_A": "2 Ag at 2.63, 1 Ag at 3.02, 1 Ag at 3.10", "height_over_the_clean_slab's_outermost_atom_A": 1.95, "most_displaced_atom_of_the_slab": "Ag, by 0.22 Å", "adatom's_Bader_charge_e": -0.34, "adatom's_Hirshfeld_moment_muB": 0.0, "change_in_the_work_function_eV": 0.11, "adatom's_rough_share_of_the_motion_along_the_path": 0.95, "atoms_around_the_adatom_A": "Au 0.00 0.00 0.00; Ag 1.70 0.05 -2.01; Ag -1.70 0.05 -2.01; Ag 0.00 -2.40 -1.84; Ag 0.00 2.49 -1.85; Ag 0.00 -0.79 -4.22"}, "other site 1": {"energy_over_the_lowest_site_eV": 0.019, "place": "an hcp hollow (above an atom of the second layer)", "nearest_neighbours_A": "3 Ag at 2.69", "height_over_the_clean_slab's_outermost_atom_A": 2.01, "most_displaced_atom_of_the_slab": "Ag, by 0.10 Å", "adatom's_Bader_charge_e": -0.34, "adatom's_Hirshfeld_moment_muB": 0.0, "change_in_the_work_function_eV": 0.12, "atoms_around_the_adatom_A": "Au 0.00 0.00 0.00; Ag 0.00 -1.81 -2.00; Ag -1.57 0.90 -2.00; Ag 1.57 0.90 -2.00; Ag 0.00 3.44 -2.00; Ag 2.98 -1.72 -2.00; Ag -2.98 -1.72 -2.00"}}, "clean_surface": {"work_function_eV": {"r²SCAN+rVV10": 4.41, "PBEsol": 4.49, "RPBE": 4.13}, "top_layer's_d_band_centre_from_the_Fermi_level_eV": {"r²SCAN+rVV10": {"Ag": -4.35}}}, "free_atom": {"moment_muB": {"r²SCAN+rVV10": 1.0, "PBEsol": 1.0, "RPBE": 1.0}}, "run_times": ["r²SCAN+rVV10 relaxation of a bulk metal in the DFT code (1 atoms): 8 s on 8 vCPUs (AMD EPYC).", "r²SCAN+rVV10 relaxation of a clean slab (64 atoms): 330 s on 16 vCPUs (AMD EPYC).", "search for sites and paths on the learned potential PET-MAD-S v1.6.0 (65 atoms): 229 s on 8 vCPUs (AMD EPYC).", "r²SCAN+rVV10 single points that steer the search in the DFT code, 2 runs (65 atoms): 12 to 16 s each on one H100.", "search for sites and paths on the learned potential PET-MAD-S v1.6.0, corrected to the DFT points so far, 2 runs (65 atoms): 99 to 193 s each on 8 vCPUs (Intel Xeon).", "r²SCAN+rVV10 points that settle a minimum, and its search for lower states, in the DFT code, 2 runs (65 atoms): 32 to 37 s each on one H100.", "r²SCAN+rVV10 points that settle a saddle, and its search for lower states, in the DFT code (65 atoms): 38 s on one H100.", "r²SCAN+rVV10 single point of a clean slab, with the search for lower states, in the DFT code (64 atoms): 1,107 s on 16 vCPUs (Intel Xeon).", "r²SCAN+rVV10 states of a free atom in the DFT code (1 atoms): 21 s on 8 vCPUs (AMD EPYC).", "r²SCAN+rVV10 single points for the adatom's vibrations in the DFT code, 2 runs (65 atoms): 23 to 24 s each on one H100.", "PBEsol relaxation of a bulk metal in the DFT code (1 atoms): 8 s on 8 vCPUs (AMD EPYC).", "PBEsol relaxation of a clean slab, 2 runs (64 atoms): 21 to 232 s each on 16 vCPUs (AMD EPYC).", "PBEsol single point of a clean slab, with the search for lower states, in the DFT code (64 atoms): 393 s on 16 vCPUs (Intel Xeon).", "PBEsol states of a free atom in the DFT code (1 atoms): 10 s on 8 vCPUs (AMD EPYC).", "PBEsol points that settle a minimum, and its search for lower states, in the DFT code, 2 runs (65 atoms): 25 to 42 s each on one H100.", "PBEsol points that settle a saddle, and its search for lower states, in the DFT code (65 atoms): 27 s on one H100.", "RPBE relaxation of a bulk metal in the DFT code (1 atoms): 8 s on 8 vCPUs (AMD EPYC).", "RPBE relaxation of a clean slab, 2 runs (64 atoms): 19 to 637 s each on 16 vCPUs (AMD EPYC, Intel Xeon).", "RPBE single point of a clean slab, with the search for lower states, in the DFT code (64 atoms): 309 s on 16 vCPUs (Intel Xeon).", "RPBE states of a free atom in the DFT code (1 atoms): 9 s on 8 vCPUs (AMD EPYC).", "RPBE points that settle a minimum, and its search for lower states, in the DFT code, 2 runs (65 atoms): 27 to 32 s each on one H100.", "RPBE points that settle a saddle, and its search for lower states, in the DFT code (65 atoms): 30 s on one H100."]}